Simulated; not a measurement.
{"film": "amorphous In–Ga–Zn oxide (In:Ga:Zn = 2:1:2)", "defect": "an oxygen vacancy", "method": "Plane-wave PAW DFT in VASP 6.6.1, with the potentials In_d, Ga_d_GW, Zn, O and H, at 450 eV, in a periodic amorphous cell of about 72 metal atoms, made self-consistent at the one k-point (¼, ¼, ¼). Each run begins with a rough one in PBEsol, which in a charged cell gives a BRMIX warning, as it starts from neutral atoms. Every run is a single point at a structure that r²SCAN relaxed in our DFT code, in a cell that a learned potential had quenched. A defect's structure is a minimum from a search about one site. It needn't be the lowest there, nor its charge the stable one. The cell has one defect for about 100 O, and a uniform background cancels any charge. Its O are matched to the perfect film's by the least movement, which also names any vacant site, and a distance from the defect is from the nearest of that site and its H. r²SCAN and LAK are meta-GGAs, and HSE06 is a screened hybrid. A quadrupole coupling, as NMR sees it, is C_Q = eQV_zz/h, where V_zz is the largest principal value in size of the electric field gradient at the nucleus, with the atoms at rest and no spin. η is that tensor's asymmetry, from 0 to 1, and near 1 the sign of C_Q means little. Q is 2.85783 for ²H, −25.58 for ¹⁷O, 772 for ¹¹⁵In, 107 for ⁷¹Ga and 122 for ⁶⁷Zn, in mb (Pyykkö, Mol. Phys. 116, 1328, 2018), the last good to 8%. The cores are frozen, so their polarisation is left out. The atoms described are any H, any hydroxyl's O, the nearest metal to any H on metal and, where electrons are trapped, the nearby metal or pair of metals whose spheres gain most s electrons in r²SCAN. Beside an H, those must also match the metals that hold the electrons in our DFT code. If that leaves no O or no metal, the most changed one is added, which is that within 4 Å whose 1s level the defect moves most, up or down. In, Ga and Zn count as bonded to O within 2.65, 2.35 and 2.5 Å, and to H within 2.45, 2.2 and 2.25, and H to O within 1.3.", "film's_making": "The film is modelled by 7 cubic, periodic and stoichiometric cells of 161 atoms, with no surface and no hydrogen of their own. A learned potential cooled each from a melt, at 10 K/ps from 1,900 to 700 K, at no pressure. 1 more of this film's cells was dropped for beginning to crystallise. r²SCAN relaxed the cells to zero pressure, though a cube keeps a shear stress of about 1 GPa, and aged them: it put a vacancy (neutral, and +2) or a proton at each O, or a hydride beside each metal atom, relaxed, undid that and relaxed again, and kept any form that was over 0.04 eV lower with no O–O or metal–metal bond. A wider search can still find lower ones. A sputtered or ALD film isn't made so, and its structure may differ.", "known_errors": "Against PySCF's r²SCAN with all electrons in 11 small molecules, the gradients at In, Ga and Zn were on average 10 to 12% too small with the usual potentials, and 2 to 4% with semicore ones, which free the next s and p shells. With either they were about 4% too small at O, and 3% too large at H. In four cells of amorphous InGaZnO₄, semicore potentials raised In's by 10%, Ga's by 9% and Zn's by 4%. No value here is corrected for that. In five defects' cells with the usual potentials, a cutoff of 600 eV or four k-points moved an element's in r²SCAN by under 1% on average. No larger cell was tried, and no second code has repeated a film.", "lab_check": "Against seven measured couplings of Zn, Ga and O in crystalline oxides and hydroxides, r²SCAN's median miss was 20%, which misses our bar of 15%, LAK's 20% and HSE06's 18%. r²SCAN's were 20 to 26% too small at three Ga, 43% at the one Zn, and up to 17% too large at three O. With semicore potentials, which we tried afterwards, its median miss was 18%. We found none at In or H, or in a film.", "series": "Quadrupole couplings: oxygen vacancies in amorphous In–Ga–Zn oxide (In:Ga:Zn = 2:1:2)", "cell": {"name": "cell 6, site 78", "atoms_with_no_defect": "In28 Ga14 Zn28 O91", "side_Å": 12.82, "film's_density_g/cm³": 6.03}, "charge": "0", "metals_about_the_vacant_site_in_the_perfect_film": "InZn3", "atoms_within_4_Å_of_the_defect_or_described_below,_by_their_numbers_in_this_cell,_xyz_in_Å": "the vacant site: 0.00 0.00 0.00; Zn 47: 0.58 1.28 -0.40; In 5: 0.48 -0.55 1.80; Zn 49: 1.13 -0.63 -1.92; O 138: -0.11 0.96 -2.21; Zn 68: -1.98 1.35 0.85; O 99: 2.47 0.73 -1.20; O 151: -1.30 0.92 2.56; O 157: 1.89 -2.14 -1.01; O 82: 1.11 3.09 0.01; O 84: -1.80 2.78 -0.36; O 121: -0.42 -2.51 2.18; Zn 63: 3.30 1.63 0.25; Zn 54: 3.23 -1.73 0.40; O 72: 2.29 -2.09 2.08; In 9: -1.86 2.34 -2.48; O 115: 2.69 2.09 1.99", "about_this_form": ["Zn 68 gains under 0.2 e of Bader charge in our DFT code's r²SCAN, or a tenth of the two trapped electrons, so it isn't counted as sharing them."], "nuclei": [{"nucleus": "¹⁷O of atom 115", "is": "the most changed O within 4 Å", "neighbours_(and_how_many_O_each_metal_has)": "Ga at 1.89 Å (5 O), Zn at 1.90 Å (4 O), Zn at 1.91 Å (5 O)", "from_the_defect_Å": 3.95, "in_the_perfect_film": "Ga at 1.91 Å (5 O), Zn at 1.93 Å (4 O), Zn at 1.97 Å (5 O)", "moved_from_there_Å": 0.75, "in_the_perfect_film_in_r²SCAN": {"C_Q_MHz": -1.88, "η": 0.41}, "C_Q_MHz": {"r²SCAN": 3.92, "LAK": 3.69, "HSE06": 4.08}, "η": {"r²SCAN": 0.35, "LAK": 0.4, "HSE06": 0.34}}, {"nucleus": "¹¹⁵In of atom 5", "is": "a metal with a share of the trapped electrons", "neighbours": "O at 2.19, 2.20, 2.40 and 2.43 Å; nearest metal Zn at 2.85 Å", "from_the_defect_Å": 1.94, "in_the_perfect_film": "O at 2.15, 2.16, 2.16, 2.24 and 2.27 Å; nearest metal Zn at 3.11 Å", "moved_from_there_Å": 0.2, "s_electrons_gained_in_r²SCAN": 0.18, "in_the_perfect_film_in_r²SCAN": {"C_Q_MHz": 196, "η": 0.79}, "C_Q_MHz": {"r²SCAN": -283, "LAK": -293, "HSE06": -304}, "η": {"r²SCAN": 0.51, "LAK": 0.49, "HSE06": 0.5}}, {"nucleus": "⁶⁷Zn of atom 68", "is": "a metal that gains s electrons but holds little of the trapped ones", "neighbours": "O at 1.89, 1.89 and 1.93 Å; nearest metal Zn at 2.85 Å", "from_the_defect_Å": 2.54, "in_the_perfect_film": "O at 1.98, 1.98, 1.99 and 2.11 Å; nearest metal Zn at 2.89 Å", "moved_from_there_Å": 0.44, "s_electrons_gained_in_r²SCAN": 0.07, "in_the_perfect_film_in_r²SCAN": {"C_Q_MHz": 26.1, "η": 0.11}, "C_Q_MHz": {"r²SCAN": 49.0, "LAK": 49.5, "HSE06": 49.7}, "η": {"r²SCAN": 0.34, "LAK": 0.34, "HSE06": 0.38}}], "other_atoms_within_4_Å": {"columns": "the atom (and its neighbours), its distance from the defect in Å, C_Q in MHz in the perfect film in r²SCAN, the same here in r²SCAN, LAK and HSE06, and η here in r²SCAN", "rows": ["Zn 47 (3 O, was 4 O) 1.46 -18.7 18.2 19.0 19.0 0.91", "Zn 49 (4 O) 2.32 18.4 -21.5 -21.7 -22.9 0.72", "O 138 (In2Zn2, was In2GaZn) 2.41 -1.97 4.42 4.08 4.61 0.67", "O 99 (InZn3) 2.84 2.87 4.78 4.46 4.98 0.53", "O 151 (In3Zn) 3.02 1.76 1.12 1.06 1.16 0.48", "O 157 (GaZn2) 3.02 3.74 5.03 4.66 5.21 0.18", "O 82 (Ga2Zn, was Ga2Zn2) 3.29 3.15 4.40 4.18 4.50 0.83", "O 84 (InGaZn) 3.33 4.74 5.24 4.98 5.38 0.23", "O 121 (In2Ga) 3.35 4.56 3.88 3.56 4.12 0.53", "Zn 63 (4 O) 3.69 15.6 -24.4 -24.8 -25.4 0.82", "Zn 54 (4 O) 3.69 11.2 11.9 12.1 12.2 0.59", "O 72 (In3Zn) 3.74 -2.26 -2.74 -2.57 -2.87 0.47", "In 9 (6 O) 3.89 159 131 129 138 0.90"]}, "run_times": ["r²SCAN ground state, with core levels and field gradients, in VASP, 2 runs (160 to 161 atoms): 481 to 1,058 s each on 16 vCPUs (Intel Xeon).", "LAK ground state, with core levels and field gradients, in VASP (160 atoms): 685 s on 16 vCPUs (Intel Xeon).", "HSE06 ground state, with core levels and field gradients, in VASP (160 atoms): 2,670 s on 16 vCPUs (AMD EPYC)."]}